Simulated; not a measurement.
{"series": "The ions of Hf(NMe2)ₙ(OiPr), in the gas", "what_changes": "the number of NMe2 ligands, n", "about": "These values are gathered from the members' own records, and the series may have further members that aren't given here. A pair of members is compared in the methods that have both. The methods disagree on it if two put it in opposite orders, each by more than any stated margin, and it's otherwise too close to tell if one is within that margin. Signs are counted likewise. A percentage is null where the mean size is within the margin. Agreement between methods doesn't show that they're right.", "quantities": [{"quantity": "the vertical ionisation energy, in eV", "methods_and_checks": ["Single points in PySCF, in a triple-zeta basis with diffuse functions (quadruple zeta for CCSD(T)), on ωB97X-D3(BJ) structures, with a shared spin–orbit shift and, unless the value is vertical, zero-point energy. A member may never have been made. The check that follows covers only the members that are marked as within it. On 24 measured vertical ionisation energies of transition metals' compounds (d⁰ and d¹⁰ halides and oxides, metallocenes and two carbonyls), ωB97M-V is off by a mean of 0.22 eV (2.3%), which passes the limit of 5% that was set beforehand, as do its trends."], "members": [{"member": "Hf(OiPr)", "note": "In ωB97M-V, Hf(OiPr)⁺ at the neutral's structure is a mixture of spins (⟨S²⟩ is 0.16, against 0.00 for a pure singlet), and no energy is corrected for that.", "ωB97M-V": 6.14, "PBE0-D3(BJ)": 6.14, "r²SCAN-D4": 6.1, "B2GP-PLYP-D3(BJ)": 6.1, "CCSD(T)": 6.16}, {"member": "Hf(NMe2)2(OiPr)", "ωB97M-V": 5.63, "PBE0-D3(BJ)": 5.65, "r²SCAN-D4": 5.73, "B2GP-PLYP-D3(BJ)": 5.56}, {"member": "Hf(NMe2)3(OiPr)", "ωB97M-V": 7.69, "PBE0-D3(BJ)": 7.28, "r²SCAN-D4": 6.96, "B2GP-PLYP-D3(BJ)": 7.65}], "agreement": {"margin": 0.05, "all methods": {"on_each_member's_sign": {"agree": 3, "disagree": 0}, "on_each_pair's_order": {"agree": 3, "disagree": 0}}, "PBE0-D3(BJ) against ωB97M-V": {"on_each_member's_sign": {"agree": 3, "disagree": 0}, "on_each_pair's_order": {"agree": 3, "disagree": 0}, "mean_difference": -0.13, "mean_absolute_difference_as_percent_of_the_mean_size": 2.2, "mean_absolute_difference_in_changes_between_members_as_percent_of_their_mean_size": 20.9}, "r²SCAN-D4 against ωB97M-V": {"on_each_member's_sign": {"agree": 3, "disagree": 0}, "on_each_pair's_order": {"agree": 3, "disagree": 0}, "mean_difference": -0.223, "mean_absolute_difference_as_percent_of_the_mean_size": 4.5, "mean_absolute_difference_in_changes_between_members_as_percent_of_their_mean_size": 40.3}, "B2GP-PLYP-D3(BJ) against ωB97M-V": {"on_each_member's_sign": {"agree": 3, "disagree": 0}, "on_each_pair's_order": {"agree": 3, "disagree": 0}, "mean_difference": -0.05, "mean_absolute_difference_as_percent_of_the_mean_size": 0.8, "mean_absolute_difference_in_changes_between_members_as_percent_of_their_mean_size": 1.5}}}, {"quantity": "the adiabatic ionisation energy, in eV", "methods_and_checks": ["Single points in PySCF, in a triple-zeta basis with diffuse functions (quadruple zeta for CCSD(T)), on ωB97X-D3(BJ) structures, with a shared spin–orbit shift and, unless the value is vertical, zero-point energy. A member may never have been made. Each ion has the lowest form that any start reached. Other isomers weren't searched for, and may lie lower. The check that follows covers only the members that are marked as within it. On 23 measured adiabatic ionisation energies of transition metals' compounds (small oxides, carbonyls, Cp compounds and three monofluorides), ωB97M-V is off by a mean of 0.22 eV (2.9%), which passes the limit of 5% that was set beforehand, as do its trends."], "members": [{"member": "Hf(OiPr)", "ωB97M-V": 5.94, "PBE0-D3(BJ)": 5.96, "r²SCAN-D4": 5.93, "B2GP-PLYP-D3(BJ)": 5.84, "CCSD(T)": 5.92}, {"member": "Hf(NMe2)2(OiPr)", "ωB97M-V": 5.38, "PBE0-D3(BJ)": 5.39, "r²SCAN-D4": 5.4, "B2GP-PLYP-D3(BJ)": 5.31}, {"member": "Hf(NMe2)3(OiPr)", "ωB97M-V": 6.98, "PBE0-D3(BJ)": 6.76, "r²SCAN-D4": 6.61, "B2GP-PLYP-D3(BJ)": 6.92}], "agreement": {"margin": 0.05, "all methods": {"on_each_member's_sign": {"agree": 3, "disagree": 0}, "on_each_pair's_order": {"agree": 3, "disagree": 0}}, "PBE0-D3(BJ) against ωB97M-V": {"on_each_member's_sign": {"agree": 3, "disagree": 0}, "on_each_pair's_order": {"agree": 3, "disagree": 0}, "mean_difference": -0.0633, "mean_absolute_difference_as_percent_of_the_mean_size": 1.4, "mean_absolute_difference_in_changes_between_members_as_percent_of_their_mean_size": 15.0}, "r²SCAN-D4 against ωB97M-V": {"on_each_member's_sign": {"agree": 3, "disagree": 0}, "on_each_pair's_order": {"agree": 3, "disagree": 0}, "mean_difference": -0.12, "mean_absolute_difference_as_percent_of_the_mean_size": 2.2, "mean_absolute_difference_in_changes_between_members_as_percent_of_their_mean_size": 24.4}, "B2GP-PLYP-D3(BJ) against ωB97M-V": {"on_each_member's_sign": {"agree": 3, "disagree": 0}, "on_each_pair's_order": {"agree": 3, "disagree": 0}, "mean_difference": -0.0767, "mean_absolute_difference_as_percent_of_the_mean_size": 1.3, "mean_absolute_difference_in_changes_between_members_as_percent_of_their_mean_size": 2.5}}}, {"quantity": "the adiabatic electron affinity, in eV", "methods_and_checks": ["Single points in PySCF, in a triple-zeta basis with diffuse functions (quadruple zeta for CCSD(T)), on ωB97X-D3(BJ) structures, with a shared spin–orbit shift and, unless the value is vertical, zero-point energy. A member may never have been made. Each ion has the lowest form that any start reached. Other isomers weren't searched for, and may lie lower. The check that follows covers only the members that are marked as within it. On 36 measured adiabatic electron affinities of transition metals' compounds (mostly oxides and carbonyls, with only two halides), ωB97M-V is off by a mean of 0.20 eV (9.8%), which passes the limit of 12% that was set beforehand, as do its trends."], "members": [{"member": "Hf(OiPr)", "note": "The lowest form found of Hf(OiPr)⁻ doesn't hold its electron in ωB97M-V."}, {"member": "Hf(NMe2)2(OiPr)", "ωB97M-V": 0.2, "PBE0-D3(BJ)": 0.11, "r²SCAN-D4": 0.08, "B2GP-PLYP-D3(BJ)": 0.23}, {"member": "Hf(NMe2)3(OiPr)", "note": "In ωB97M-V the anion lies above the neutral and a free electron, so it's at best metastable.", "ωB97M-V": -0.68, "PBE0-D3(BJ)": -0.59, "r²SCAN-D4": -0.51, "B2GP-PLYP-D3(BJ)": -0.68}], "agreement": {"margin": 0.05, "all methods": {"on_each_member's_sign": {"agree": 2, "disagree": 0}, "on_each_pair's_order": {"agree": 1, "disagree": 0}}, "PBE0-D3(BJ) against ωB97M-V": {"on_each_member's_sign": {"agree": 2, "disagree": 0}, "on_each_pair's_order": {"agree": 1, "disagree": 0}, "mean_difference": 0.0, "mean_absolute_difference_as_percent_of_the_mean_size": 20.5, "mean_absolute_difference_in_changes_between_members_as_percent_of_their_mean_size": 20.5}, "r²SCAN-D4 against ωB97M-V": {"on_each_member's_sign": {"agree": 2, "disagree": 0}, "on_each_pair's_order": {"agree": 1, "disagree": 0}, "mean_difference": 0.025, "mean_absolute_difference_as_percent_of_the_mean_size": 33.0, "mean_absolute_difference_in_changes_between_members_as_percent_of_their_mean_size": 33.0}, "B2GP-PLYP-D3(BJ) against ωB97M-V": {"on_each_member's_sign": {"agree": 2, "disagree": 0}, "on_each_pair's_order": {"agree": 1, "disagree": 0}, "mean_difference": 0.015, "mean_absolute_difference_as_percent_of_the_mean_size": 3.4, "mean_absolute_difference_in_changes_between_members_as_percent_of_their_mean_size": 3.4}}}, {"quantity": "the peak of the total cross section for ionisation by electrons, in Å²", "methods_and_checks": ["The binary-encounter-Bethe (BEB) model, on PySCF's Hartree–Fock orbitals with its threshold moved to DFT's ionisation energy, or on G₀W₀'s levels from ωB97X-D3(BJ). Both have core potentials beyond Ne. On 1 measured peak cross section of a transition metal's compound, BEB on Hartree–Fock's levels is off by 0.30 Å² (2.0%), but that is too few to judge."], "members": [{"member": "Hf(OiPr)", "BEB on Hartree–Fock's levels": 15.7, "BEB on G₀W₀'s levels": 17.3}, {"member": "Hf(NMe2)2(OiPr)", "BEB on Hartree–Fock's levels": 29.5, "BEB on G₀W₀'s levels": 34.0}, {"member": "Hf(NMe2)3(OiPr)", "BEB on Hartree–Fock's levels": 36.6, "BEB on G₀W₀'s levels": 42.4}], "agreement": {"BEB on G₀W₀'s levels against BEB on Hartree–Fock's levels": {"on_each_member's_sign": {"agree": 3, "disagree": 0}, "on_each_pair's_order": {"agree": 3, "disagree": 0}, "mean_difference": 3.97, "mean_absolute_difference_as_percent_of_the_mean_size": 14.5, "mean_absolute_difference_in_changes_between_members_as_percent_of_their_mean_size": 20.1}}}, {"quantity": "the mean static electronic polarisability, in Å³", "methods_and_checks": ["ωB97M-V without its VV10 term, in PySCF, with all electrons in x2c-TZVPPall and diffuse functions. The polarisability is the electronic part alone, from the dipole in small static fields. The check that follows covers only the members that are marked as within it. On 16 measured polarisabilities (of hydrides, halides, three metallocenes and OsO4), ωB97M-V is off by a mean of 0.31 Å³ (3.6%), which passes the limit of 6% that was set beforehand, as do its trends."], "members": [{"member": "Hf(OiPr)", "ωB97M-V": 19.8}, {"member": "Hf(NMe2)2(OiPr)", "ωB97M-V": 25.0}, {"member": "Hf(NMe2)3(OiPr)", "ωB97M-V": 28.2}]}]}